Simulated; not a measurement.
{"title": "H* + H* → H₂(g), at two neighbouring rebonded atoms at a step's foot (Ge–H and Ge–H) on H-covered Si(001)-2×1 with rebonded SB steps", "sort": "recombinative desorption", "process": "epitaxy on Si from the vapour, or its doping, pretreatment or contamination", "equation": "H* + H* → H₂(g)", "surface": "H-covered Si(001)-2×1 with rebonded SB steps: a strip of the top layer, three dimers long, that repeats every eight surface spacings. The steps cross its dimer rows, and the lower terrace's first atoms are bonded to their edges. Each dangling bond bears H. The site is two neighbouring rebonded atoms at a step's foot (Ge and Ge), which each bear H. In the equation, * marks a group on the surface.", "series": [{"series": "recombinative desorption, as the face changes (reaction: H* + H* → H₂(g); crystal: Si; cover of the other sites: H; site's atoms: Ge and Ge)", "what_changes": "the face", "here": "(001)-2×1 with rebonded SB steps, at two neighbouring rebonded atoms at a step's foot (Ge–H and Ge–H)"}, {"series": "recombinative desorption, as the site's atoms change (reaction: H* + H* → H₂(g); crystal: Si; face: (001)-2×1 with rebonded SB steps; cover of the other sites: H; site: two neighbouring rebonded atoms at a step's foot)", "what_changes": "the site's atoms", "here": "at two neighbouring rebonded atoms at a step's foot (Ge–H and Ge–H)"}, {"series": "recombinative desorption, as the cover of the other sites changes (reaction: H* + H* → H₂(g); crystal: Si; face: (001)-2×1 with rebonded SB steps; at two neighbouring rebonded atoms at a step's foot (Ge–H and Ge–H))", "what_changes": "the cover of the other sites", "here": "H"}, {"series": "recombinative desorption, as the reaction changes (crystal: Si; face: (001)-2×1 with rebonded SB steps; cover of the other sites: H; site: two neighbouring rebonded atoms at a step's foot; site's atoms: Ge and Ge)", "what_changes": "the reaction", "here": "H* + H* → H₂(g), at two neighbouring rebonded atoms at a step's foot (Ge–H and Ge–H)"}, {"series": "recombinative desorption, as the site changes (reaction: H* + H* → H₂(g); crystal: Si; face: (001)-2×1 with rebonded SB steps; cover of the other sites: H; site's atoms: Ge and Ge)", "what_changes": "the site", "here": "at two neighbouring rebonded atoms at a step's foot (Ge–H and Ge–H)"}], "method": {"slab": "The slab has 7 atomic layers, and was built at the bulk's r²SCAN+rVV10 lattice constants. Its lowest two layers are held, as is the underside's ending of H. The top's reconstruction and cover were chosen, and weren't tested against others. For this record DFT relaxed all but the 128 held atoms of the slab's 296 (Ge₂Si₂₀₂H₉₂), in a periodic cell of 15.37 by 30.75 Å at 90° (4.73 nm²) that is 22.5 Å high.", "dft": "Plane-wave PAW DFT in our DFT code, with a cutoff of 510 eV (around which the plane waves fade out), the single k-point (0.25, 0.25), Gaussian smearing of 0.02 eV and a dipole correction. Each gas is one molecule in a box, at the same cutoff. Structures were converged on r²SCAN+rVV10's own forces, to 0.03 eV/Å unless a doubt says otherwise, by our optimiser, in which a learned potential only chooses the next point. Each energy is then a single point with a search for lower electronic states, magnetic ones included. The values in HSE06-D3(BJ), rev-vdW-DF2 and RPBE are such single points on r²SCAN+rVV10's structures, and not those methods' own minima or saddles. RPBE has no dispersion term, so can put a state that dispersion binds, as it does a large adsorbed molecule, far too high. The values on a finer k-mesh are single points on the same structures.", "search": "Paths were searched with the potential PET-MAD (PET-MAD-S 1.6, learned from r²SCAN without spin), with D3(BJ) added. From 1 choice of reacting atoms it relaxed 95 poses with the bonds half made, tried to climb from 1 of them to saddles, and drove the bonds from 10 other starts, and found 11 paths, repeats included. One of the lowest paths was then tried in DFT. Each saddle has a negative curvature in DFT, and was followed down on both sides. A lower path, or another reaction altogether, may exist.", "zero_point_terms": "They are harmonic, from the vibrations of 9 atoms at and around the reacting bonds, with all the others held. Each is for r²SCAN+rVV10's own states, and needn't suit a method whose value is between others."}, "known_errors": ["This sort of step missed our check against measurements. Against 6 measured barriers to the desorption of H₂ from Si, Ge and diamond, and of HCl and HBr from Ge, with zero-point terms added and the lowest of our mechanisms for each, r²SCAN+rVV10 was off by 0.33 eV on average (15% of their mean size), and too high in 4. On the same structures the error was 0.34 eV (15%) in HSE06-D3(BJ), 0.43 eV (19%) in rev-vdW-DF2, 0.49 eV (21%) in RPBE. Of 8 differences over 0.3 eV between those cases, r²SCAN+rVV10 had the right sign in 8, and was off by 0.63 eV (39%) on average. Most of the references rest on desorption peaks with an assumed prefactor, and are uncertain by about 15%. The largest misses, on diamond, are each for one mechanism. ", "In 94 random steps of this kind, a second search with two to four times the tries found a path more than 0.1 eV lower, or one with no barrier, in 6, where barriers averaged 1.0 eV. Six slower ones hadn't ended, and neither search can find a mechanism that wasn't among its routes.", "On our structures, mostly of non-metals, VASP's single points repeated 133 of r²SCAN+rVV10's barriers to 0.008 eV on average (1% of their mean size), and 159 reaction energies to 0.012 eV (1%). A finer k-mesh moved such values by under 0.01 eV on average (under 1%), and by 0.17 eV at most.", "Energies are electronic ones, extrapolated to no smearing, with no zero-point, thermal or entropy terms and no spin–orbit coupling. They hold for this slab and coverage, and the slab's size wasn't varied for this case."], "reacting_bonds": {"site_and_mechanism": "the two groups join and leave", "bonds_to_form": ["H295–H296"], "bonds_to_break": ["Ge23–H295", "Ge24–H296"]}, "outcome": "One saddle was found on the path.", "values": [{"quantity": "barrier", "definition": "The energy of the saddle less that of the surface before the step.", "eV": {"r²SCAN+rVV10": 1.66, "HSE06-D3(BJ)": 1.68, "rev-vdW-DF2": 1.32, "RPBE": 1.36, "r²SCAN+rVV10 on a finer k-mesh": null}, "agreement": "The slab's 3 methods with dispersion span 0.36 eV, or 22% of r²SCAN+rVV10's value.", "zero_point_term_to_add_eV": {"r²SCAN+rVV10": -0.07}}, {"quantity": "reverse barrier", "definition": "The energy of the saddle less that of the path's end.", "eV": {"r²SCAN+rVV10": 0.02, "HSE06-D3(BJ)": 0.02, "rev-vdW-DF2": -0.05, "RPBE": -0.01, "r²SCAN+rVV10 on a finer k-mesh": null}, "agreement": "The slab's 3 methods with dispersion lie on both sides of zero, and span 0.07 eV.", "zero_point_term_to_add_eV": {"r²SCAN+rVV10": 0.01}}, {"quantity": "largest rise", "definition": "Each method's own largest rise from one state to a later one, between the reactants and the products, among the states that it calculated. In r²SCAN+rVV10 it's from the surface before the step to the products apart.", "eV": {"r²SCAN+rVV10": 1.69, "HSE06-D3(BJ)": 1.74, "rev-vdW-DF2": 1.5, "RPBE": 1.37, "r²SCAN+rVV10 on a finer k-mesh": null}, "agreement": "The slab's 3 methods with dispersion span 0.24 eV, or 14% of r²SCAN+rVV10's value.", "zero_point_term_to_add_eV": {"r²SCAN+rVV10": -0.14}}, {"quantity": "reaction energy", "definition": "The energy of the products apart less that of the surface before the step. It's negative where the step releases energy. The surface after is the lowest of 3 relaxed forms.", "eV": {"r²SCAN+rVV10": 1.69, "HSE06-D3(BJ)": 1.74, "rev-vdW-DF2": 1.5, "RPBE": 1.35, "r²SCAN+rVV10 on a finer k-mesh": null}, "agreement": "The slab's 3 methods with dispersion agree on the sign, and span 0.24 eV, or 14% of r²SCAN+rVV10's value. RPBE, without dispersion, has the same sign as r²SCAN+rVV10.", "zero_point_term_to_add_eV": {"r²SCAN+rVV10": -0.14}}, {"quantity": "reaction energy before anything leaves", "definition": "The energy of the path's end less that of the surface before the step.", "eV": {"r²SCAN+rVV10": 1.64, "HSE06-D3(BJ)": 1.66, "rev-vdW-DF2": 1.37, "RPBE": 1.37, "r²SCAN+rVV10 on a finer k-mesh": null}, "agreement": "The slab's 3 methods with dispersion agree on the sign, and span 0.29 eV, or 18% of r²SCAN+rVV10's value. RPBE, without dispersion, has the same sign as r²SCAN+rVV10.", "zero_point_term_to_add_eV": {"r²SCAN+rVV10": -0.08}}, {"quantity": "desorption energy of what leaves", "definition": "The energy of the products apart less that of the path's end. It includes the surface's relaxation afterwards, and no barrier to it was searched for.", "eV": {"r²SCAN+rVV10": 0.04, "HSE06-D3(BJ)": 0.07, "rev-vdW-DF2": 0.13, "RPBE": -0.02, "r²SCAN+rVV10 on a finer k-mesh": null}, "agreement": "The slab's 3 methods with dispersion agree on the sign, and span 0.09 eV.", "zero_point_term_to_add_eV": {"r²SCAN+rVV10": -0.05}}], "rate_constants": {"about": "log₁₀ of rates in s⁻¹ over one saddle at one site, by harmonic transition-state theory. Each takes its method's energies, and r²SCAN+rVV10's quantum vibrations of the atoms that the zero-point terms cover, with those under 50 cm⁻¹ raised to that. The spread is that of the methods with dispersion. It isn't the whole error, since tunnelling, other paths, anharmonic motion and the other atoms' entropy are left out. None is given where a barrier is too low for the theory, or from a molecule that the method binds by under 3kT. They haven't been checked against measurements, and aren't rates of growth or etching.", "tables": [{"of": "From the surface before the step over the saddle.", "rates": [{"celsius": 400, "log10_per_second": {"r²SCAN+rVV10": 2.0, "HSE06-D3(BJ)": 1.9, "rev-vdW-DF2": 4.6, "RPBE": 4.3}, "spread_in_decades": 2.7}, {"celsius": 600, "log10_per_second": {"r²SCAN+rVV10": 4.9, "HSE06-D3(BJ)": 4.8, "rev-vdW-DF2": 6.9, "RPBE": 6.6}, "spread_in_decades": 2.1}, {"celsius": 800, "log10_per_second": {"r²SCAN+rVV10": 6.7, "HSE06-D3(BJ)": 6.6, "rev-vdW-DF2": 8.3, "RPBE": 8.1}, "spread_in_decades": 1.7}, {"celsius": 1000, "log10_per_second": {"r²SCAN+rVV10": 8.0, "HSE06-D3(BJ)": 7.9, "rev-vdW-DF2": 9.3, "RPBE": 9.1}, "spread_in_decades": 1.4}]}]}, "notes": ["In rev-vdW-DF2 the atoms' moments differ much from r²SCAN+rVV10's in the path's end.", "r²SCAN+rVV10 on a finer k-mesh gave no energy for the saddle, the path's end and the surface after the step. Its calculation crashed, or ran out of time or memory."], "states": {"about": "All of these are r²SCAN+rVV10's, unless a key names another method. An atom's number is its place in the cell, and a bonded neighbour is any atom within about 1.3 times the sum of the covalent radii, which at a saddle can be a mere contact. Energies count from the surface before the step, with any arriving gas far away. An imaginary wavenumber is from DFT's curvature along a direction that the optimiser's model gave, so its size is a lower limit. Stiff vibrations are the harmonic ones above 1300 cm⁻¹, of the atoms around the reacting bonds alone. Bader's charges are left out where their basins were doubtful, and on a slab with covalent bonds between like atoms, where their signs can mislead. Löwdin's are on another scale, and are too positive by the electrons that their orbitals miss, as their mean shows. Atoms' moments are Hirshfeld's. A slab's gap and edges are those of the whole thin slab at its k-points, surface states and underside included, so they aren't the material's own. Those points omit Γ, so they can overstate even the slab's gap, and serve only to compare states. Where a molecule has no bound empty level, its LUMO is a state of its box. The dipole is the whole cell's, and is positive where its positive end is on top.", "in_order": [{"state": "the surface before the step", "is": "a minimum", "energy_eV": 0.0, "lengths_Å": {"H295–H296": 3.78, "Ge23–H295": 1.54, "Ge24–H296": 1.54}, "stiff_vibrations_per_cm": [2052, 2057], "bonded_neighbours_Å": {"Ge23": "H295 1.54, Si55 2.42, Si54 2.43, Si27 2.55", "Ge24": "H296 1.54, Si55 2.42, Si56 2.43, Si28 2.55", "H295": "Ge23 1.54", "H296": "Ge24 1.54"}, "loewdin_charges_e": {"Ge23": 0.05, "Ge24": 0.05, "H295": -0.02, "H296": -0.02, "mean of all atoms": 0.04}, "gap_eV": {"r²SCAN+rVV10": 1.43, "HSE06-D3(BJ)": 1.86}, "band_edges_from_the_vacuum_eV": {"r²SCAN+rVV10": {"highest_filled": -5.29, "lowest_empty": -3.86}, "HSE06-D3(BJ)": {"highest_filled": -5.52, "lowest_empty": -3.66}}, "dipole_e_Å": 0.47}, {"state": "the path's start", "is": "a minimum", "energy_eV": 0.0, "lengths_Å": {"H295–H296": 3.78, "Ge23–H295": 1.54, "Ge24–H296": 1.54}}, {"state": "the saddle", "is": "a saddle", "energy_eV": 1.66, "lengths_Å": {"H295–H296": 0.78, "Ge23–H295": 2.38, "Ge24–H296": 2.4}, "angles_deg": {"Ge23–H295–H296": 129, "Ge24–H296–H295": 128}, "imaginary_wavenumber_per_cm": 181, "stiff_vibrations_per_cm": [3553], "bonded_neighbours_Å": {"Ge23": "Si55 2.42, Si54 2.45, Si27 2.59", "Ge24": "Si55 2.42, Si56 2.45, Si28 2.59", "H295": "H296 0.78", "H296": "H295 0.78"}, "loewdin_charges_e": {"Ge23": -0.03, "Ge24": -0.03, "H295": 0.02, "H296": 0.02, "mean of all atoms": 0.04}, "moments_muB": {"cell": 0.0, "Ge23": -0.28, "Ge24": 0.28}, "gap_eV": {"r²SCAN+rVV10": 1.07, "HSE06-D3(BJ)": 1.38}, "dipole_e_Å": 0.46}, {"state": "the path's end", "is": "a minimum", "energy_eV": 1.64, "lengths_Å": {"H295–H296": 0.75, "Ge23–H295": 2.79, "Ge24–H296": 2.79}, "stiff_vibrations_per_cm": [4191], "bonded_neighbours_Å": {"Ge23": "Si55 2.42, Si54 2.44, Si27 2.58", "Ge24": "Si55 2.42, Si56 2.44, Si28 2.58", "H295": "H296 0.75", "H296": "H295 0.75"}, "loewdin_charges_e": {"Ge23": -0.03, "Ge24": -0.03, "H295": 0.03, "H296": 0.03, "mean of all atoms": 0.04}, "moments_muB": {"cell": 0.0, "Ge23": -0.44, "Ge24": 0.44}, "gap_eV": {"r²SCAN+rVV10": 1.06, "HSE06-D3(BJ)": 1.38}, "dipole_e_Å": 0.46}, {"state": "the surface after the step", "is": "a minimum", "bonded_neighbours_Å": {"Ge23": "Si55 2.43, Si54 2.44, Si27 2.58", "Ge24": "Si55 2.43, Si56 2.44, Si28 2.58"}, "loewdin_charges_e": {"Ge23": -0.03, "Ge24": -0.03, "mean of all atoms": 0.04}, "moments_muB": {"cell": 0.0, "Ge23": -0.52, "Ge24": 0.52}, "gap_eV": {"r²SCAN+rVV10": 1.04, "HSE06-D3(BJ)": 1.38}, "band_edges_from_the_vacuum_eV": {"r²SCAN+rVV10": {"highest_filled": -5.08, "lowest_empty": -4.04}, "HSE06-D3(BJ)": {"highest_filled": -5.24, "lowest_empty": -3.87}}, "dipole_e_Å": 0.46}, {"state": "the leaving gas", "is": "a molecule of H₂", "lengths_Å": {"H295–H296": 0.74}, "stiff_vibrations_per_cm": [4429], "bonded_neighbours_Å": {"H295": "H296 0.74", "H296": "H295 0.74"}, "loewdin_charges_e": {"H295": 0.04, "H296": 0.04, "mean of all atoms": 0.04}, "homo_lumo_gap_eV": {"r²SCAN+rVV10": 10.91, "HSE06-D3(BJ)": 11.48}}]}, "structures": {"about": "Positions in Å of the reacting groups and the atoms that hold them, with the vacuum along +z. The slab is periodic in its plane, so two bonded atoms may be printed a cell apart. The minima and saddles are r²SCAN+rVV10's.", "the path's start": "Ge23 7.70 10.62 13.77; Ge24 11.52 10.62 13.77; Si27 7.75 13.16 13.58; Si28 11.47 13.16 13.58; Si54 5.73 9.87 12.55; Si55 9.61 9.83 12.52; Si56 13.48 9.87 12.55; H295 7.72 10.11 15.22; H296 11.50 10.11 15.22", "the saddle": "Ge23 7.72 10.62 13.77; Ge24 11.50 10.62 13.77; Si27 7.75 13.20 13.57; Si28 11.47 13.20 13.57; Si54 5.74 9.85 12.56; Si55 9.61 9.80 12.50; Si56 13.48 9.85 12.56; H295 9.21 10.27 15.60; H296 9.99 10.27 15.60", "the path's end": "Ge23 7.69 10.63 13.76; Ge24 11.53 10.63 13.76; Si27 7.75 13.20 13.57; Si28 11.47 13.20 13.57; Si54 5.73 9.86 12.54; Si55 9.61 9.80 12.53; Si56 13.49 9.86 12.54; H295 9.23 10.20 16.05; H296 9.99 10.20 16.05"}, "run_times": ["relaxations with the learned potential PET-MAD and D3(BJ) (296 atoms): 38 s on 8 vCPUs (Intel Xeon).", "search for the step's paths with the learned potential PET-MAD and D3(BJ) (296 atoms): 1,548 s on 16 vCPUs (AMD EPYC).", "r²SCAN+rVV10 relaxation in our DFT code, with the learned potential PET-MAD choosing the steps, 4 runs (294 to 296 atoms): 138 to 954 s each on 16 vCPUs (AMD EPYC, Intel Xeon).", "a run of our DFT code that needed more memory, 8 runs (294 to 296 atoms): 213 to 930 s each on 16 vCPUs (AMD EPYC, Intel Xeon).", "r²SCAN+rVV10 single point in our DFT code, with a search for lower electronic states, 7 runs (294 to 296 atoms): 228 to 1,070 s each on 32 vCPUs (AMD EPYC, Intel Xeon).", "r²SCAN+rVV10 search for saddles and their ends in our DFT code, with the learned potential PET-MAD choosing the steps (296 atoms): 4,309 s on 16 vCPUs (AMD EPYC).", "r²SCAN+rVV10 single point in our DFT code, with a search for lower electronic states, 2 runs (296 atoms): 1,034 to 1,248 s each on 16 vCPUs (AMD EPYC, Intel Xeon).", "r²SCAN+rVV10 relaxation of a molecule in our DFT code, with the learned potential PET-MAD choosing the steps (2 atoms): 28 s on 8 vCPUs (AMD EPYC).", "r²SCAN+rVV10 single point of a molecule in our DFT code, with a search for lower electronic states, 2 runs (2 atoms): 33 to 47 s each on 8 vCPUs (AMD EPYC, Intel Xeon).", "rev-vdW-DF2 single point of a molecule in our DFT code, with a search for lower electronic states (2 atoms): 30 s on 8 vCPUs (Intel Xeon).", "RPBE single point of a molecule in our DFT code, with a search for lower electronic states (2 atoms): 5 s on 8 vCPUs (AMD EPYC).", "HSE06-D3(BJ) single point of a molecule in our DFT code, with a search for lower electronic states (2 atoms): 17 s on 8 vCPUs (AMD EPYC).", "rev-vdW-DF2 single point in our DFT code, with a search for lower electronic states (296 atoms): 187 s on 32 vCPUs (Intel Xeon).", "RPBE single point in our DFT code, with a search for lower electronic states (296 atoms): 220 s on 16 vCPUs (AMD EPYC).", "HSE06-D3(BJ) single point in our DFT code, with a search for lower electronic states (296 atoms): 41 s on one H200.", "a run of our DFT code that needed more memory, 2 runs (294 to 296 atoms): 448 to 620 s each on 60 vCPUs (Intel Xeon).", "rev-vdW-DF2 single points on 3 structures in our DFT code, with a search for lower electronic states (296 atoms): 1,530 s on 32 vCPUs (AMD EPYC).", "RPBE single points on 3 structures in our DFT code, with a search for lower electronic states (296 atoms): 1,625 s on 16 vCPUs (AMD EPYC).", "HSE06-D3(BJ) single points on 3 structures in our DFT code, with a search for lower electronic states (296 atoms): 145 s on one H200.", "a run of our DFT code that needed more memory (296 atoms): 6,624 s on 32 vCPUs (Intel Xeon).", "r²SCAN+rVV10 force constants by finite differences in our DFT code, 4 runs (294 to 296 atoms): 2,827 to 11,555 s each on 16 vCPUs (AMD EPYC, Intel Xeon).", "r²SCAN+rVV10 force constants by finite differences in our DFT code (2 atoms): 18 s on 8 vCPUs (AMD EPYC)."]}